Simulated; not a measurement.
{"formula": "HgCd2Te3", "space_group": "Cc", "property": "dielectric response", "method": {"name": "r²SCAN perturbation theory for the field, and r²SCAN+rVV10 finite displacements for the vibrations, at 0 K", "program": "dft", "known_error": "In our tests against measurements, in r²SCAN, electronic permittivities of main-group and closed-shell compounds were typically 4% too high (65 crystals), and static ones under 20 were 4% off (85, mostly measured at room temperature)."}, "notes": ["In our tests on crystals that have gaps under 1.5 eV and no Pb or Bi, the electronic permittivity was up to 40% off.", "The indices and the reflectance, at normal incidence, hold well below the gap and above the vibrations, and the polarisability is by Clausius and Mossotti's relation. A single permittivity is a mean over directions, and the single index and the reflectance follow from the mean electronic permittivity. The principal indices are listed lowest first, and the birefringence is their spread.", "Tensors have x along a and y in the plane of a and b, and a Born tensor is that of the atom at its site's listed position, with a row for each direction of the field. An element's sites are numbered in the structure's order.", "The listed frequencies are harmonic, at Γ and transverse, with each degenerate set given once. Stability away from Γ wasn't calculated.", "The static permittivity is for a cell that keeps its shape, so it leaves out any part from a piezoelectric strain.", "The remaining notes are on the crystal's structure and ground state.", "The ground state's two gaps alone don't show whether spin–orbit coupling has inverted the bands.", "Without spin–orbit coupling, a narrow gap in r²SCAN+rVV10 of a compound of Sb, Te, Hg or Tl can be too wide as well as too narrow.", "With spin–orbit coupling a gap in r²SCAN+rVV10 is usually too narrow, unless the bands are inverted, so it needn't be nearer the real one than the gap without."], "caution": "Some of these results are doubtful; see the notes after them.", "values": {"static_permittivity": 13.8, "electronic_permittivity": 9.21, "ionic_permittivity": 4.56, "refractive_index": 3.04, "principal_refractive_indices": [3.03, 3.032, 3.045], "birefringence": 0.015, "reflectance_below_the_gap": 0.254, "electronic_polarisability_Å3_per_formula_unit": 36.3, "static_permittivity_tensor": [[13.7, 0, -0.2], [0, 13.6, 0], [-0.2, 0, 14.0]], "electronic_permittivity_tensor": [[9.19, 0, -0.01], [0, 9.18, 0], [-0.01, 0, 9.27]], "born_charges_e": [{"site": "Hg", "mean": 2.78, "tensor": [[2.76, 0.02, -0.03], [0.02, 2.74, 0.1], [-0.04, -0.12, 2.84]]}, {"site": "Cd1", "mean": 2.27, "tensor": [[2.28, -0.13, 0.08], [0.15, 2.29, 0.01], [0.09, -0.02, 2.25]]}, {"site": "Cd2", "mean": 2.27, "tensor": [[2.29, -0.1, -0.05], [0.18, 2.28, 0.13], [-0.06, -0.15, 2.25]]}, {"site": "Te1", "mean": -2.41, "tensor": [[-2.41, -0.03, 0.06], [0, -2.45, 0.06], [0.07, 0, -2.38]]}, {"site": "Te2", "mean": -2.48, "tensor": [[-2.46, 0, -0.01], [0, -2.43, 0.01], [0.01, -0.02, -2.56]]}, {"site": "Te3", "mean": -2.42, "tensor": [[-2.45, -0.03, -0.05], [0, -2.43, 0.03], [-0.08, 0.02, -2.4]]}], "infrared_active_frequencies_cm-1": [20, 21, 27, 27, 30, 35, 39, 40, 44, 45, 93, 96, 101, 101, 104, 122, 123, 125, 126, 127, 131, 134, 136, 139, 139, 145, 146, 147, 147, 153, 153, 154, 155], "permittivity_that_each_adds": [0.0, 0.03, 0.02, 0.3, 0.15, 0.05, 0.18, 0.02, 0.06, 0.0, 0.02, 0.12, 0.01, 0.06, 0.05, 0.44, 0.61, 0.44, 0.21, 0.0, 0.17, 0.57, 0.37, 0.08, 0.07, 0.3, 0.0, 0.06, 0.07, 0.07, 0.02, 0.02, 0.01], "other_optical_frequencies_cm-1": [], "highest_polar_longitudinal_frequency_cm-1": 161}, "structure": {"cell": {"a": 7.985, "b": 13.828, "c": 7.989, "beta": 109.52}, "sites": [["Hg", "4a", 0, 0.0832, 0], ["Cd", "4a", -0.0007, 0.4168, 0.0005], ["Cd", "4a", 0.0005, 0.25, 0.5005], ["Te", "4a", 0.3751, 0.2497, 0.6261], ["Te", "4a", 0.3744, 0.4164, 0.1247], ["Te", "4a", 0.3759, 0.0835, 0.126]], "relaxed_in": "r²SCAN+rVV10", "starting_structure": "a calculated one from the Alexandria database"}, "ground_state": {"method": "r²SCAN+rVV10", "program": "dft", "energy_above_hull_meV_per_atom": 4, "magnetic_order": "none"}, "notes_on_the_results": {"notes": ["The least direct gap is only 0.61 eV in r²SCAN, whose gaps are usually too narrow, so the electronic permittivity and the figures that follow from it may be too large. In our tests r²SCAN's ε∞ was 7% above measurement in GaAs, but 29% in Cu₂O, whose band edge has d states.", "Of the 4.56 that the ions add to the mean permittivity, 0.61 comes from the vibration at 123 cm⁻¹ (kinetic energy 78% Te and 15% Hg), 0.57 from that at 134 cm⁻¹ (51% Cd and 49% Te) and 0.44 from that at 122 cm⁻¹ (83% Te and 12% Hg). The lowest vibration that adds 0.1 or more is at 27 cm⁻¹ (40% Hg, 31% Te and 29% Cd), and adds 0.30. The polar vibrations' mean frequency, weighted by what each adds and taken over inverse squares, is 67 cm⁻¹. That leaves out those under 27 cm⁻¹, which together add only 0.05.", "The lowest optical vibration's kinetic energy is 55% Hg, 31% Te and 14% Cd, and the highest one's 65% Te and 34% Cd.", "Spin–orbit coupling may invert the bands, and these values, which leave it out, could then be far off."]}, "run_times": {"this_property": ["r²SCAN+rVV10 finite-difference Γ-point phonons with their ground state (12 atoms, 96 k-points): 8.7 min on 16 vCPUs (AMD EPYC).", "r²SCAN DFPT permittivity and Born charges with their ground state (12 atoms, 96 k-points, further k-points of its own for the field's response): 4.5 min on 16 vCPUs (AMD EPYC).", "Together these used 3.5 vCPU-hours."]}}